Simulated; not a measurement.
{"formula": "Sr5V3O12F", "space_group": "P6_3/m", "property": "point defect", "of": {"defect": "O on F's site"}, "method": {"name": "r²SCAN supercell at one k-point, searched from several starting structures in PBEsol, corrected for its size, and set against HSE06's band edges", "program": "VASP 6.6.1, with our DFT code for the band edges and the permittivity, and pydefect 0.10.1 for the correction"}, "notes": ["Only the nearest neighbours are listed, so longer bonds may be left out. In such a compound of V, HSE06's gap may be too wide as well as too narrow, and the levels' depths err with it. The edges' error also passes into the formation energies of charged states, and of those with a shallow or localised carrier.", "The remaining notes are on the crystal's structure and ground state.", "In our tests on thirteen oxides of pentavalent V, the gap in r²SCAN was from 13% narrower than the measured one to 30% wider, and more often wider."], "values": {"host_band_gap_eV": 5.66, "stable_charges": [1, 0, -1], "transition_levels": [{"charges": "+1/0", "above_valence_band_eV": null, "below_conduction_band_eV": null}, {"charges": "0/-1", "above_valence_band_eV": 2.8, "below_conduction_band_eV": 2.86}], "formation_energy_with_fermi_level_at_valence_band_top_eV": {"+1": null, "0": 0.74, "-1": 3.54}, "formation_energy_with_fermi_level_in_mid_gap_eV": 0.71, "growth_for_these_energies": {"favours_the_defect": "most", "chemical_potentials_from_elements_at_0_K_eV": {"O": -1.1, "F": -4.42}, "in_equilibrium_with": ["O₂ gas at 1000 K and 1 bar", "solid Sr₃V₂O₈ from the Materials Project", "solid SrO from the Materials Project"]}, "opposite_growth": {"chemical_potentials_from_elements_at_0_K_eV": {"O": -4.26, "F": -5.34}, "in_equilibrium_with": ["solid SrF₂ from the Materials Project", "solid SrVO₃ from the Materials Project"], "adds_to_formation_energy_eV": 2.25}, "unpaired_electrons": {"+1": null, "0": 1, "-1": 0}, "capture_of_a_carrier": {"charge_before": 0, "captures": "electron", "zero_phonon_line_eV": 2.86, "relaxation_energy_eV": 1.27, "mean_phonon_energy_meV": 35, "huang_rhys_factor": null, "classical_barrier_to_nonradiative_capture_eV": null, "emission_peak_if_radiative_eV": 1.59, "emission_width_at_300_K_eV": 0.65}}, "structure": {"cell": {"a": 10.008, "c": 7.43}, "sites": [["Sr", "4f", "1/3", "2/3", 0.0011], ["Sr", "6h", 0.0097, 0.2494, 0.25], ["V", "6h", 0.3991, 0.3678, 0.25], ["O", "6h", 0.1656, 0.6825, 0.25], ["O", "6h", 0.5297, 0.1268, 0.25], ["O", "12i", 0.0918, 0.3411, 0.5675], ["F", "2a", 0, 0, 0.25]], "relaxed_in": "r²SCAN", "starting_structure": "a calculated one from the Materials Project"}, "ground_state": {"method": "r²SCAN", "program": "our DFT code", "energy_above_hull_meV_per_atom": 0, "magnetic_order": "none"}, "notes_on_the_results": {"notes": ["Charges from +3 to −1 were calculated, in a supercell of 84 atoms whose images lie 10.0 Å apart. There, at one mean-value k-point, away from Γ, VASP relaxed about 25 defect structures with PBEsol, and then, with r²SCAN, the best at each charge that the defect held. A relaxation stops, often at its first step in the second functional, once it is predicted to gain under 4 meV more in the first or 8 meV in the second, and that gain is counted. One that runs out of steps may have up to 50 meV left. The size correction (after Kumagai and Oba) uses a static permittivity of 8.3 to 10.6 by axis.", "Aligned by the mean electrostatic potential, HSE06's valence-band top lies 0.70 eV below r²SCAN's, and its conduction-band bottom 0.58 eV above r²SCAN's, whose gap is 4.38 eV with the supercell's settings. Unless it is said below, a deep level stays put while those edges move, so its depth changes by that edge's shift.", "At a charge of −1, it has 3 Sr at 2.32 Å, where F had 3 Sr at 2.45 Å. At a charge of 0, with one unpaired electron and 95% of the atoms' spin on one O, it has 3 Sr at 2.52 Å, where F had 3 Sr at 2.45 Å. At a charge of +1, it has 1 O at 1.48 Å and 2 Sr at 2.51 Å, where F had 3 Sr at 2.45 Å (of which 1 Sr is now 4.51 Å away), and lies 1.8 Å off the site.", "At a charge of 0 the defect can capture an electron from the conduction-band bottom, which frees 2.86 eV. The atoms then move, and give 1.27 eV to phonons, so the emission peaks at 1.59 eV. Of that relaxation, 0.35 eV is the correction for the cell's size, mostly for the ions' polarisation beyond it. The motion and its forces are only those within the cell. By the forces that set off that motion, the phonons' mean energy is 35 meV. That makes the band 0.49 eV wide at half its height in the cold, and 0.65 eV at 300 K. The classical barrier to capture and the Huang–Rhys factor are too sensitive to the small forces that were left on the initial structure to be given. Any error in HSE06's gap passes into these energies. Stiff modes rule the phonons' mean energy, so a Huang–Rhys factor made from it would be a lower bound. The electron is taken from its band's edge, though by this method it first traps itself in this crystal, by 0.96 eV, which would lower the zero-phonon line by as much. In our tests in GaN, this method's emission peaks were 0.15 to 0.9 eV too low.", "F₂ and O₂ are taken as no richer than at 1000 K and 1 bar, and all else is at 0 K. With the Fermi level near enough to the valence-band top, or less than 2.12 eV below the conduction-band bottom, its energy is below zero, so it would form until it had pushed the Fermi level back.", "At positive charges the search also started with this O bonded to a neighbouring atom. Where that left a charge with several likely forms, r²SCAN relaxed each, and chose among them. A lower form that none of the starts leads to isn't ruled out.", "With two or more holes, this defect may have a lower structure than the search found, since the atoms around it can then bond or move in more ways than were tried. So the values that this is likeliest to change aren't given, and the others are for the structures that were found."], "on_the_method": {"known_error": "This sort of defect wasn't checked systematically, but donors' levels deeper than 0.1 eV were 0.4 eV from measured ones on average, and anion vacancies' 0.6 eV; formation energies were 0.5 eV off for Schottky and Frenkel pairs, nearly all in halides, and a like calculation of neutral oxygen vacancies was 0.8 eV off."}}, "run_times": {"this_property": ["Our DFT code, r²SCAN single point (42 atoms, 3×3×3 k-mesh): 19 s on 4 vCPUs (AMD EPYC).", "Our DFT code, HSE06 single point with band energies (42 atoms, 12 k-points, bands at 6 k-points): 4.7 min on 16 vCPUs (AMD EPYC).", "Our DFT code, r²SCAN single point with band energies (42 atoms, 36 k-points, bands at 4 k-points): 13 s on 16 vCPUs (AMD EPYC).", "Our DFT code, r²SCAN DFPT Γ-point phonons, permittivity and Born charges with their ground state (42 atoms, 3×3×3 k-mesh, further k-points of its own for the field's response): 3.0 min on 16 vCPUs (AMD EPYC).", "pydefect, finite-size charge corrections, 24 runs: 2 to 5 s each on 4 vCPUs, summing to 72 s.", "Its runs, timed or not, include those on the perfect crystal, and any on an element, but not those behind its hull of competing phases."]}}